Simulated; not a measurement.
{"formula": "Ca2Rh5AlSi2", "space_group": "P4/mbm", "property": "relaxed structure and formation energy", "method": {"name": "r²SCAN", "program": "dft", "known_error": "On alloys and other crystals with few anions or none in our tests, it missed measured formation enthalpies by 0.05 eV per atom and volumes by 1.5% on average. Its competing phases and elements may have used any of our builds. Put on one zero, their energies agreed within 0.13 meV per atom in nine of ten, but about one magnetic run in fifty ended in another state."}, "notes": ["A learned potential took the relaxation's first steps, and DFT finished it. No distortion of lower symmetry was looked for, except any that an order of spins or orbitals brings, so the crystal may be unstable against one.", "The hull is built from a list of measured and predicted phases of these elements, in the same method. Most of those were relaxed by a learned potential and then loosely by DFT, which in a few left the potential's cell as it was.", "In our tests the cohesive energies of 22 transition metals missed by 0.4 eV per atom on average, and a compound carries its elements' errors in proportion.", "The states at the Fermi level are averaged over about 0.1 eV.", "A label such as Rh1 counts that element's sites, in the structure's order.", "The formation energy is relative to fcc Ca, fcc Rh, fcc Al and diamond Si.", "Our list of phases has no other structure of this formula, so none was compared."], "values": {"formation_energy_eV_per_atom": -0.884, "energy_above_hull_meV_per_atom": 41, "cohesive_energy_eV_per_atom": 5.31, "band_gap_eV": 0.0, "states_at_fermi_level_per_eV_per_atom": 0.26, "unenhanced_sommerfeld_coefficient_mJ_per_K2_per_mol_of_atoms": 0.6, "density_g_per_cm3": 7.16, "volume_Å3_per_atom": 15.72, "magnetic_order": "none", "dimensions_of_bonding": 3, "is_polar": false, "nearest_neighbours_Å": {"Rh–Si": 2.36, "Rh–Al": 2.68, "Ca–Si": 2.81}, "neighbours": {"Ca": "3 Si (1 at 2.81 and 2 at 3.03 Å), 10 Rh (2 at 2.91, 4 at 3.05 and 4 at 3.11 Å) and 2 Ca at 3.17 Å", "Rh1": "4 Si at 2.40 Å, 4 Ca at 2.91 Å and 4 Rh at 3.00 Å", "Rh2": "2 Si at 2.36 Å (84° apart), 2 Al at 2.68 Å, 3 Rh (1 at 3.00 and 2 at 3.07 Å) and 4 Ca (2 at 3.05 and 2 at 3.11 Å)", "Al": "8 Rh at 2.68 Å [cube]", "Si": "6 Rh (4 at 2.36 and 2 at 2.40 Å) and 3 Ca (1 at 2.81 and 2 at 3.03 Å)"}, "shortest_distances_of_other_pairs_Å": {"Al–Al": 3.17, "Si–Si": 3.17, "Ca–Al": 3.69, "Al–Si": 3.92}, "lowest_mixture_of_other_formulas": [{"formula": "CaRh2Si", "space_group": "P6_3/mmc", "share_of_atoms": 0.8, "formation_energy_eV_per_atom": -0.865, "structure_is_from": "OQMD"}, {"formula": "RhAl", "space_group": "Pm-3m", "share_of_atoms": 0.2, "formation_energy_eV_per_atom": -1.167, "structure_is_from": "the Materials Project"}], "energy_above_that_mixture_meV_per_atom": 41}, "structure": {"cell": {"a": 9.965, "c": 3.166}, "sites": [["Ca", "4g", 0.173, 0.673, 0], ["Rh", "2c", 0, 0.5, 0.5], ["Rh", "8j", 0.0677, 0.2067, 0.5], ["Al", "2a", 0, 0, 0], ["Si", "4g", 0.3724, 0.8724, 0]], "relaxed_in": "r²SCAN", "before_relaxation": {"source": "a calculated one from the Alexandria database", "space_group": "P4/mbm", "cell": {"a": 10.044, "c": 3.185}, "sites": [["Ca", "4g", 0.1729, 0.6729, 0], ["Rh", "2c", 0, 0.5, 0.5], ["Rh", "8j", 0.0673, 0.2057, 0.5], ["Al", "2a", 0, 0, 0], ["Si", "4g", 0.3719, 0.8719, 0]]}}, "notes_on_the_results": {"notes": ["No lower state came from starting with parallel spins.", "Its electrons could fill whole bands, but these overlap the next by at least 0.87 eV."]}, "run_times": {"relaxation_and_ground_state": ["The learned potential PET-MAD, first guess at the structure, which DFT may not use (20 atoms): 18 s on 4 vCPUs (Intel Xeon).", "r²SCAN single point, 4 runs (20 atoms): from 10 s (108 k-points, light settings) to 33 s (108 k-points, spin-polarised, light settings) on 4 vCPUs (Intel Xeon), summing to 94 s.", "r²SCAN single point (20 atoms, 288 k-points): 16 s on 16 vCPUs (Intel Xeon).", "r²SCAN relaxation, 2 runs (20 atoms, 4 steps): 19 s (126 k-points) and 23 s (288 k-points) on 16 vCPUs (Intel Xeon).", "r²SCAN single point with band energies (20 atoms, 144 k-points, bands at 102 k-points): 19 s on 16 vCPUs (Intel Xeon).", "Together these used 28 vCPU-minutes."]}}